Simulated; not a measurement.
{"formula": "CaAl2C2", "space_group": "P-3m1", "property": "infrared spectrum", "method": {"name": "r²SCAN, from the harmonic vibrations at Γ and the Born charges", "program": "dft", "known_error": "In our tests of r²SCAN on 200 measured infrared and Raman lines of 41 crystals, half of the frequencies were within 1.6% and nine in ten within 7%, soft ones worst, but no intensity was compared with a measurement."}, "notes": ["By symmetry, the optical modes are 2A1g + 2Eg, seen in Raman spectra alone; and 2A2u + 2Eu, seen in infrared spectra alone.", "Only a few kinds of bond are examined in naming a mode's motion, so it may also stretch others.", "The lines are at their harmonic, transverse frequencies. Stability away from Γ wasn't calculated. Intensities are areas, averaged over directions and for a mole of the formula as it's written. A relative one has the largest as 100, and is null where symmetry forbids the line. Brackets give the direction of the field that is absorbed. Only the main shares of the kinetic energy are given.", "The remaining notes are on the crystal's structure and ground state.", "The gap in r²SCAN is typically 20 to 30% too narrow, by our tests."], "values": {"infrared_active_lines": 4, "strongest_line_cm-1": 596, "its_intensity_km_per_mol": 4201, "total_intensity_km_per_mol": 6784, "highest_polar_longitudinal_frequency_cm-1": 757, "lines": [{"frequency_cm-1": 202, "symmetry": "Eu (⊥ c)", "relative_intensity": 6, "raman_active": false, "kinetic_energy": "Ca 66%, Al 25%"}, {"frequency_cm-1": 287, "symmetry": "A2u (∥ c)", "relative_intensity": 29, "raman_active": false, "kinetic_energy": "Ca 56%, C 38%"}, {"frequency_cm-1": 306, "symmetry": "Eg", "relative_intensity": null, "raman_active": true, "kinetic_energy": "Al 71%, C 29%"}, {"frequency_cm-1": 402, "symmetry": "A1g", "relative_intensity": null, "raman_active": true, "kinetic_energy": "Al 92%"}, {"frequency_cm-1": 515, "symmetry": "A2u (∥ c)", "relative_intensity": 27, "raman_active": false, "kinetic_energy": "Al 49%, C 41%", "motion": "stretches Al–C"}, {"frequency_cm-1": 585, "symmetry": "A1g", "relative_intensity": null, "raman_active": true, "kinetic_energy": "C 92%"}, {"frequency_cm-1": 588, "symmetry": "Eg", "relative_intensity": null, "raman_active": true, "kinetic_energy": "C 71%, Al 29%", "motion": "stretches Al–C"}, {"frequency_cm-1": 596, "symmetry": "Eu (⊥ c)", "relative_intensity": 100, "raman_active": false, "kinetic_energy": "C 71%, Al 29%", "motion": "stretches Al–C"}]}, "structure": {"cell": {"a": 3.461, "c": 6.248}, "sites": [["Ca", "1a", 0, 0, 0], ["Al", "2d", "1/3", "2/3", 0.3651], ["C", "2d", "1/3", "2/3", 0.7108]], "relaxed_in": "r²SCAN", "starting_structure": "a calculated one from the Open Quantum Materials Database"}, "ground_state": {"method": "r²SCAN", "program": "dft", "energy_above_hull_meV_per_atom": 0, "magnetic_order": "none"}, "notes_on_the_results": {"notes": ["The Born charges, as means over directions and each element's atoms, are 2.44 for Ca, 2.10 for Al and −3.32 for C. A line's dipole needn't follow from the mean Born charges, since their principal values run from 2.09 to 3.15 for Ca."]}, "run_times": {"this_property": ["r²SCAN DFPT Γ-point phonons, permittivity and Born charges with their ground state (5 atoms, 288 k-points, further k-points of its own for the field's response): 7 s on 16 vCPUs (AMD EPYC)."]}}